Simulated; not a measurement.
{"step": "Ti(CH3C(CH2)CH3)I3* → TiI3* + CH3C(CH2)CH3*", "face": "Al₃Ti(110)", "about": "Part of a network of reactions for the thermal atomic layer deposition of Al3Ti on itself. The slab was cut from the crystal at rev-vdW-DF2's lattice (a = 3.833, c = 8.610 Å), and is 8.1 Å thick, with its lowest 57% of atoms held and Al outermost. In rev-vdW-DF2 it had the lowest surface energy of 23 endings of 9 low-index faces that aren't polar, each in its smallest cell, at chemical potentials midway between those of the film's equilibria with its two neighbouring solids. In rev-vdW-DF2's tests of this slab with Cl, CO and an adatom, a finer k-mesh than the energies' moved an energy of adsorption by up to 0.03 eV (1.9%), a wider cell (where the site was the same) by 0.007 eV (0.5%), and more held layers by 0.07 eV (4.5%), where the percentages are of those energies' mean size.", "method": "Plane-wave PAW DFT in our DFT code. rev-vdW-DF2 made the structures and vibrations, from starts that learned potentials proposed, and r²SCAN+rVV10, optB88-vdW and RPBE are single points on those structures. optB88-vdW is close kin to rev-vdW-DF2, so their agreement shows little, and RPBE has no dispersion, so it binds large fragments too weakly. A star marks what is adsorbed. Each fragment is alone in its cell on a clean face, where a film that grows is crowded and rough. Energies are electronic, with no zero-point energy unless they say so. The slab is Al66Ti18, with its lowest 48 atoms held, in a cell of 1.40 nm² by 25 Å, with a dipole correction. Its k-mesh is 2×2 shifted for structures and 3×3 shifted for energies, which are extrapolated from a Gaussian smearing of 0.2 eV. Each energy had a search for lower electronic states. rev-vdW-DF2's also tested for a magnet, and the other methods have spin only where it found one. Wavenumbers are with the slab held still, so by the reduced mass the stretch of a bond to one of its atoms is too low, by up to about half where that atom is much the lighter. Reactants and products are each at their lowest found, and apart, from runs that aren't among those timed here. Atoms count as bonded within 1.22 times the sum of their covalent radii plus 0.1 Å, and hollows of different stacking aren't told apart.", "search": "The learned potential PET-MAD began 32 scans, and refined the lowest, which it also tried at 24 other places. Another learned potential climbed from 32 copies of the lowest tops. DFT tried 3 of the lowest paths, and a lower one may exist. Moves between sites and conformers are taken to be faster than the step. One calculator jumped between all these structures, which is the likely cause of any warning on its trajectory's energy.", "known_errors": ["Against 15 barriers of small molecules on Ru, Rh, Ir and NiAl, derived from measurements (three are those of functionals that match molecular beams, one of them RPBE), the mean absolute error was 0.41 eV (46% of the mean size) in rev-vdW-DF2, 0.50 (55%) in r²SCAN+rVV10, 0.35 (39%) in optB88-vdW and 0.16 (18%) in RPBE. On average rev-vdW-DF2 put the 7 from the gas 0.56 eV (77%) too low, the 5 splittings on the surface 0.29 eV (31%) too low and the 3 recombinations 0.28 eV (22%) too high. In rev-vdW-DF2, 29 differences between them of over 0.2 eV (0.87 on average) were 58% off, and 86% had the right sign. So rev-vdW-DF2 missed our pass mark (0.2 eV and 25%, with differences under 50% off and 85% right in sign). RPBE met it. Trends between faces are barely tested. No measured case had a halogen, a precursor or a large ligand, or was on Mo or a silicide.", "In all 26 whole reactions that were checked against tabulated enthalpies (of metal halides, carbonyls and RuO₄), all four methods put the way from the gaseous precursor to the film too far uphill, by a mean 1.6 to 1.9 eV a molecule (47% to 57% of the mean size). Their spread doesn't show this error, and how it's shared among the steps is unknown.", "A random 162 steps were searched again on PET-MAD alone, about three times as hard and from another seed. In rev-vdW-DF2 its top was over 0.1 eV lower (about 14% of a typical barrier) in 24, and that much higher in 11. Only 10 of the lower ones were converged saddles that lead to the products, and those were at most 0.5 eV lower.", "As a test of the program alone, VASP made r²SCAN+rVV10 single points on the same structures for 1099 steps of smaller fragments without spin. Its barriers differed from our DFT code's by a mean 0.004 eV (0.6% of their mean size), and by at most 0.03."], "outcome": "The top is a saddle that was converged on DFT's forces, with a negative curvature along its mode. DFT relaxations from its two sides gave the structures before and after it. Those could stop at 0.05 eV/Å, so either may be a shelf and no true minimum.", "top_above_the_reactants_eV": {"rev-vdW-DF2": 0.28, "r²SCAN+rVV10": 0.24, "optB88-vdW": 0.23, "RPBE": 0.18, "range": "0.10 eV, 43% of their mean size (0.05 eV without RPBE)"}, "reaction_energy_eV": {"rev-vdW-DF2": -0.16, "r²SCAN+rVV10": -0.17, "optB88-vdW": -0.14, "RPBE": -0.62, "range": "0.48 eV, 176% of their mean size (0.03 eV without RPBE)", "signs": "agree"}, "rates": {"about": "By transition-state theory, at kT/h over the highest in free energy of the top and the two sides, with no tunnelling, diffusion or count of equivalent paths. Where two fragments meet, a constant is per site, and is to be multiplied by both coverages. The adsorbate's atoms vibrate harmonically on a rigid slab, with imaginary modes and those under 50 cm⁻¹ raised to that, which understates the entropy of what is loosely bound.", "°C": [200, 300, 400], "forward": {"rev-vdW-DF2_zero_point_change_to_the_top_eV": -0.02, "rev-vdW-DF2_prefactor_over_the_top_at_300_°C_per_s": "1.1e+13", "log10_rate_constant_per_s": {"rev-vdW-DF2": [10.3, 10.8, 11.2], "r²SCAN+rVV10": [10.7, 11.2, 11.5], "optB88-vdW": [10.8, 11.2, 11.5], "RPBE": [11.3, 11.7, 11.9], "range": [1.0, 0.9, 0.7], "range_without_RPBE": [0.5, 0.4, 0.3]}}, "backward": {"rev-vdW-DF2_zero_point_change_to_the_top_eV": -0.04, "rev-vdW-DF2_prefactor_over_the_top_at_300_°C_per_s": "3.8e+10", "log10_rate_constant_per_s": {"rev-vdW-DF2": [6.4, 7.1, 7.6], "r²SCAN+rVV10": [6.7, 7.4, 7.8], "optB88-vdW": [7.1, 7.6, 8.1], "RPBE": [2.6, 3.9, 4.9], "range": [4.5, 3.7, 3.2], "range_without_RPBE": [0.7, 0.5, 0.5]}}}, "in_rev-vdW-DF2": {"apart": {"Ti(CH3C(CH2)CH3)I3*": "Ti to 4 Al and 1 Ti; C to 1 Al (×2); I to 1 Al (×3)", "TiI3*": "Ti to 4 Al and 1 Ti; I to 1 Al (×2); I to 2 Al", "CH3C(CH2)CH3*": "no bond to the slab"}, "along_the_path": {"before": {"eV_against_the_top_on_the_structures_mesh": -0.31, "parting_Ti1–C2_Å": 2.45, "bonded": "Ti to 4 Al and 1 Ti; C to 1 Al (×2); I to 1 Al (×3)"}, "top": {"eV_against_the_top_on_the_structures_mesh": 0.0, "parting_Ti1–C2_Å": 4.32, "bonded": "Ti to 5 Al and 1 Ti; C to 1 Al (×2); I to 1 Al (×3)"}, "after": {"eV_against_the_top_on_the_structures_mesh": -0.05, "parting_Ti1–C2_Å": 4.46, "bonded": "Ti to 4 Al and 1 Ti; C to 1 Al (×2); I to 1 Al (×2); I to 2 Al"}}, "at_the_top": {"bonds_to_the_slab_Å": {"Ti1–Al(s)": [2.68, 2.91, 3.08, 3.21, 3.26], "Ti1–Ti(s)": [2.77], "C2–Al(s)": [2.05], "C5–Al(s)": [2.02], "I14–Al(s)": [2.84], "I15–Al(s)": [2.8], "I16–Al(s)": [2.81]}, "own_bonds_Å": {"C2–C5": 1.53, "C5–C6": 1.52, "C5–C10": 1.53, "Ti1–I14": 2.73, "Ti1–I15": 2.82, "Ti1–I16": 2.93}, "bader_charge_e": -2.13, "bader_charges_e": {"Ti1": 1.02, "C2": -0.69, "C5": -0.52, "C6": 0.01, "C10": 0.02, "I14": -0.58, "I15": -0.62, "I16": -0.62}, "work_function_eV": {"clean": 4.3, "with_it": 4.58}, "d_band_centre_of_the_bonded_atoms_when_clean_eV": 1.23, "moment_of_the_cell_μB": 1.02, "largest_move_of_a_slab_atom_Å": 0.26, "wavenumbers_cm-1": "8 25 34 45 53 59 67 81 84 92 95 131 155 181 198 201 229 249 261 293 358 433 530 559 785 925 933 966 988 1018 1089 1161 1179 1338 1350 1363 1412 1422 1431 1436 2808 2859 2866 2875 2934 2949 2961 2985", "structure_Å": "Ti1 0.00 0.00 1.43; C2 2.91 -3.18 1.72; H3 2.22 -3.14 2.60; H4 2.96 -4.25 1.44; C5 4.32 -2.66 2.03; C6 4.29 -1.34 2.80; H7 5.31 -0.96 2.99; H8 3.74 -0.56 2.26; H9 3.78 -1.48 3.78; C10 5.16 -3.69 2.78; H11 5.23 -4.65 2.23; H12 6.18 -3.33 2.97; H13 4.70 -3.91 3.77; I14 1.74 1.51 2.89; I15 -0.70 -2.33 2.85; I16 -2.40 1.19 2.61; Ti(s) 0.65 -0.22 -1.25; Al(s) -2.04 -0.20 -1.11; Al(s) 2.02 1.91 0.09; Al(s) -0.73 -2.46 0.06; Al(s) -0.73 2.08 -0.09; Al(s) 1.95 -2.23 0.18; Al(s) 4.90 -2.29 0.13; Al(s) -3.43 1.92 0.09"}}, "doubts": ["Some of these results are doubtful; see the notes after them."], "notes_on_the_results": {"doubts": ["Ti(CH3C(CH2)CH3)I3* has a moment in r²SCAN+rVV10 that differs from rev-vdW-DF2's by over 2 μB, so that energy may include the slab's own magnetism.", "On a rigid slab the saddle has no imaginary mode, so its lowest one is left out of the rates.", "The top has a moment in r²SCAN+rVV10 that differs from rev-vdW-DF2's by over 2 μB, so that energy may include the slab's own magnetism."]}, "run_times": ["a search for a fragment's poses with the learned potential PET-MAD (100 atoms): 752 s on 16 vCPUs (AMD EPYC).", "a search for a step's saddles with the learned potential PET-MAD (100 atoms): 1,261 s on 16 vCPUs (Intel Xeon).", "rev-vdW-DF2 search for a saddle and its ends in our DFT code, with the learned potential PET-MAD choosing the steps, 2 runs (100 atoms): 625 to 933 s each on 16 vCPUs (AMD EPYC).", "rev-vdW-DF2 relaxation of a slab in our DFT code (84 atoms): 22 s on 16 vCPUs (AMD EPYC).", "rev-vdW-DF2 single point on a slab in our DFT code, with a search for lower electronic states, 3 runs (84 to 100 atoms): 16 to 459 s each on 16 vCPUs (AMD EPYC, Intel Xeon).", "r²SCAN+rVV10 single point on a slab in our DFT code, with a search for lower electronic states, 2 runs (84 to 100 atoms): 87 to 1,053 s each on 16 vCPUs (AMD EPYC).", "optB88-vdW single point on a slab in our DFT code, with a search for lower electronic states, 2 runs (84 to 100 atoms): 23 to 181 s each on 16 vCPUs (AMD EPYC).", "RPBE single point on a slab in our DFT code, with a search for lower electronic states, 2 runs (84 to 100 atoms): 21 to 244 s each on 16 vCPUs (AMD EPYC, Intel Xeon).", "searches for saddles and their ends with a learned potential, and not DFT (100 atoms): 35 s on one shared H100.", "rev-vdW-DF2 force constants of an adsorbate by finite differences in our DFT code, 3 runs (100 atoms): 568 to 2,127 s each on 16 vCPUs (AMD EPYC, Intel Xeon)."]}